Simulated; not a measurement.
{"reaction": "ZnH(OiPr) → ZnH2 + Me2CO", "what": "β-Hydride elimination from OiPr in hydrido(isopropoxo)zinc, in the gas", "ligands": {"OiPr": "isopropoxo"}, "about": "Each species is calculated as one uncharged molecule in vacuum, in its lowest form found, whatever its form in a real solid, liquid or vapour. Molecules are chosen to fill series, and some have never been made.", "series": ["β-Hydride elimination from OiPr in MH(OiPr), in the gas", "β-Hydride elimination from X in ZnHX, in the gas", "β-Hydride elimination from OiPr in Zn(OiPr)Z, in the gas"], "method": {"program": "The DFT code, in Gaussian basis sets, with all electrons and scalar relativity (X2C).", "structures": "Shapes, conformers and spins were searched with the learned potential OrbMol-v2. The lowest few of each spin were then relaxed in PBE0-D3(BJ), which also gave the harmonic vibrations. That used x2c-TZVPPall on C and H, and the energies' basis on other atoms.", "energies": "Single points on those structures, each with a search for lower electronic states, in x2c-TZVPPall (quadruple zeta from K on) with added diffuse functions, and with no counterpoise correction. Open shells are unrestricted, and so is a singlet where that lowers it. Each species has the spin that is lowest in ωB97M-V, which is the main method. ωB97M(2) is a double hybrid.", "CCSD(T)": "On restricted Hartree–Fock orbitals, in x2c-TZVPPall, plus MP2's change on going to x2c-QZVPPall with added diffuse functions. Hf to Hg instead have cc-pwCVTZ-PP and cc-pwCVQZ-PP, with core potentials. The valence is correlated, with any shells just under it, and the rest is frozen. It isn't extrapolated to a complete basis.", "thermal_terms": "An ideal gas at 1 bar, of rigid rotors with PBE0-D3(BJ)'s unscaled harmonic vibrations. The entropy of modes under about 100 cm⁻¹ is damped by Grimme's formula. Only one conformer counts, so entropies and free energies of floppy molecules are rough. All the methods share these terms, and the spin–orbit shift.", "charges_and_bond_orders": "Intrinsic charges and spin populations come from the DFT code's own form of intrinsic atomic orbitals, and bond orders are Wiberg–Mayer indices in similar orbitals.", "spin_orbit_coupling": "Only degenerate radicals' first-order lowering is counted, from their PBE0 orbitals, or for a free atom from the DFT code's built-in PBE atom."}, "check_against_measurements": "This kind of step is unchecked, as the check had no such case. On 16 measured enthalpies of reductive elimination (of H2, CH4, SiH4 or a halogen, mostly from groups 13 and 14), ωB97M-V is off by a mean of 11 kJ/mol (3.7%), and passes the marks that were set beforehand.", "check_of_the_search": "Of 139 random reactions that were searched again, with 2.5 times the effort and other random starts, 0 of 263 species and 2 of 32 saddles came out over 4 kJ/mol lower. The largest fall in a barrier was 41 kJ/mol (13%). The reaction enthalpies moved by a mean of 0.1 kJ/mol (0.04%). That leaves out 1 whose repeat hadn't ended.", "products_less_reactants": {"enthalpy_at_298_K_kJ_per_mol": {"ωB97M-V": 89.0, "PBE0-D3(BJ)": 96.1, "r²SCAN-D4": 96.5, "ωB97M(2)": 96.9, "CCSD(T)": 106.1}, "agreement": "The 5 values agree on its sign. They span 17 kJ/mol, or 19% of ωB97M-V's.", "its_parts_kJ_per_mol": {"ωB97M-V electronic energy": 107.1, "spin–orbit shift": 0.0, "PBE0-D3(BJ) zero-point energy": -22.9, "heating to 298 K": 4.8}, "PBE0-D3(BJ)_entropy_at_298_K_J_per_mol_K": 147, "ωB97M-V_Gibbs_energy_at_1_bar_kJ_per_mol": {"298 K": 45, "500 K": 15, "700 K": -15}, "D3(BJ)_dispersion's_part_of_PBE0's_value_kJ_per_mol": 7.7}, "barrier": {"path": "One step, in the reactant's spin, in which a hydrogen moves from the ligand's β carbon to the centre, through a four-membered ring. No other mechanism was searched, and one may be faster.", "search": "It's the lowest found in 16 tries with the learned potential OrbMol-v2, refined in PBE0-D3(BJ). It was followed downhill to both sides in PBE0-D3(BJ) too.", "check_against_measurements": "This reaction counts as unchecked, as the check had too few cases like it. A check on 9 measured activation energies (of β-hydride elimination from alkyls of B, Al and Ga, and of the decay of SiH4, Si2H6 and GeH4) missed its marks, as only 5 gave a saddle in PBE0. With ωB97M-V added for such saddles, 9 of the same cases give one, and ωB97M-V is off by a mean of 10 kJ/mol (6.3%), and most on Si2H6, whose saddle lies under its products. Its changes between like molecules are 83% off, and too few are clear for a verdict.", "from_the_separate_reactants_to_the_saddle_without_tunnelling": {"enthalpy_at_298_K_kJ_per_mol": {"ωB97M-V": 129.5, "PBE0-D3(BJ)": 126.1, "r²SCAN-D4": 115.7, "ωB97M(2)": 133.5, "CCSD(T)": 131.0}, "agreement": "The 5 values agree on its sign. They span 18 kJ/mol, or 14% of ωB97M-V's.", "its_parts_kJ_per_mol": {"ωB97M-V electronic energy": 146.4, "spin–orbit shift": 0.0, "PBE0-D3(BJ) zero-point energy": -16.7, "heating to 298 K": -0.3}, "PBE0-D3(BJ)_entropy_at_298_K_J_per_mol_K": -5, "ωB97M-V_Gibbs_energy_at_1_bar_kJ_per_mol": {"298 K": 131, "500 K": 131, "700 K": 131}, "D3(BJ)_dispersion's_part_of_PBE0's_value_kJ_per_mol": -0.5}, "saddle_in_PBE0-D3(BJ)": {"imaginary_wavenumber_cm⁻¹": 609, "breaking": [{"bond": "C–H", "length_Å": 1.698, "order": 0.36}, {"bond": "Zn–O", "length_Å": 2.017, "order": 0.11}], "forming": [{"bond": "Zn–H", "length_Å": 1.645, "order": 0.21}], "moving_hydrogen's_intrinsic_charge_e": -0.4, "centre's_intrinsic_charge_e": 1.21, "atoms_Å": "Zn 0.000 0.000 0.000; H 0.259 1.202 0.879; C 0.829 -2.484 -1.927; C -0.098 -2.152 -0.788; C -1.469 -2.770 -0.863; O 0.411 -1.940 0.369; H 0.350 -2.363 -2.897; H 1.734 -1.882 -1.877; H 1.116 -3.535 -1.805; H -0.571 -0.641 -1.403; H -2.120 -2.362 -0.092; H -1.924 -2.646 -1.844; H -1.344 -3.841 -0.666"}}, "rates": {"method": "Transition-state theory for this one path, with no tunnelling or recrossing. It's capped where the step or its reverse would outrun the collisions of hard spheres 5 Å across. It's the forward rate alone, in the high-pressure limit, so a small molecule at a reactor's pressure can be far slower, and a surface far faster. The rates aren't checked against measurements, and an error of 10 kJ/mol changes one 8-fold at 300 °C. The methods share their entropies, whose error can be tenfold too, and isn't in the spread.", "200 °C": {"log10_of_the_rate_per_s": {"ωB97M-V": -1.5, "PBE0-D3(BJ)": -1.1, "r²SCAN-D4": 0.0, "ωB97M(2)": -1.9, "CCSD(T)": -1.6}, "spread_across_methods_in_powers_of_ten": 2.0, "in_ωB97M-V": {"set_by": "the saddle", "ΔH_kJ_per_mol": 130, "log10_of_the_prefactor_of_exp(−ΔH/RT)_per_s": 12.8}}, "300 °C": {"log10_of_the_rate_per_s": {"ωB97M-V": 1.1, "PBE0-D3(BJ)": 1.5, "r²SCAN-D4": 2.4, "ωB97M(2)": 0.8, "CCSD(T)": 1.0}, "spread_across_methods_in_powers_of_ten": 1.6, "in_ωB97M-V": {"set_by": "the saddle", "ΔH_kJ_per_mol": 130, "log10_of_the_prefactor_of_exp(−ΔH/RT)_per_s": 13.0}}, "400 °C": {"log10_of_the_rate_per_s": {"ωB97M-V": 3.0, "PBE0-D3(BJ)": 3.3, "r²SCAN-D4": 4.1, "ωB97M(2)": 2.7, "CCSD(T)": 2.9}, "spread_across_methods_in_powers_of_ten": 1.4, "in_ωB97M-V": {"set_by": "the saddle", "ΔH_kJ_per_mol": 130, "log10_of_the_prefactor_of_exp(−ΔH/RT)_per_s": 13.1}}}, "species": [{"species": "ZnH(OiPr)", "name": "hydrido(isopropoxo)zinc", "formula": "C3H8OZn", "spin": "singlet", "starts_relaxed": {"by the learned potential": 32, "by DFT, until clearly higher": 2}, "in_PBE0-D3(BJ)": {"bonds_to_the_centre": [{"ligand": "H", "count": 1, "distances_Å": {"Zn–H": 1.497}, "bond_order": 0.67, "relaxed_force_constant_N_per_m": 242, "ligand's_intrinsic_charge_e": -0.44}, {"ligand": "OiPr", "count": 1, "distances_Å": {"Zn–O": 1.765}, "bond_order": 0.38, "relaxed_force_constant_N_per_m": 340, "ligand's_intrinsic_charge_e": -0.75}], "angles_degrees": {"H–Zn–O": [175]}, "centre's_charge_e": {"intrinsic": 1.2, "Bader": 0.94}, "dipole_moment_D": 0.97, "highest_filled_level_eV": -7.35, "orbital_gap_eV": 6.9, "zero_point_energy_kJ_per_mol": 273.6, "entropy_at_298_K_J_per_mol_K": 349, "strongest_harmonic_infrared_bands_[cm⁻¹,km/mol]": [[494, 72], [1017, 63], [1201, 162], [2038, 100], [3104, 79]], "atoms_Å": "Zn 0.000 0.000 0.000; H 0.999 0.148 1.104; C -0.254 -1.237 -3.101; C -1.455 -1.051 -2.191; C -1.842 -2.352 -1.508; O -1.237 -0.028 -1.258; H -0.456 -1.968 -3.888; H 0.018 -0.290 -3.569; H 0.606 -1.597 -2.525; H -2.304 -0.727 -2.810; H -2.695 -2.195 -0.848; H -2.102 -3.125 -2.235; H -1.005 -2.727 -0.907"}}, {"species": "ZnH2", "name": "zinc dihydride", "formula": "H2Zn", "spin": "singlet", "starts_relaxed": {"by the learned potential": 8, "by DFT, until clearly higher": 3}, "in_PBE0-D3(BJ)": {"bonds_to_the_centre": [{"ligand": "H", "count": 2, "distances_Å": {"Zn–H": 1.527}, "bond_order": 0.51, "relaxed_force_constant_N_per_m": 222, "ligand's_intrinsic_charge_e": -0.51}], "angles_degrees": {"H–Zn–H": [180]}, "centre's_charge_e": {"intrinsic": 1.02, "Bader": 0.73}, "dipole_moment_D": 0.0, "highest_filled_level_eV": -8.05, "orbital_gap_eV": 7.32, "zero_point_energy_kJ_per_mol": 31.2, "entropy_at_298_K_J_per_mol_K": 201, "strongest_harmonic_infrared_bands_[cm⁻¹,km/mol]": [[662, 300], [1944, 315]], "atoms_Å": "Zn 0.000 0.000 0.000; H 1.428 -0.131 0.524; H -1.428 0.131 -0.524"}}, {"species": "Me2CO", "name": "acetone", "formula": "C3H6O", "smiles": "CC(C)=O", "spin": "singlet"}], "run_times": ["search over shapes, conformers and spins, with the learned potential OrbMol-v2, 3 runs (3 to 13 atoms): 14 to 80 s each on 4 vCPUs (AMD EPYC, Intel Xeon).", "PBE0-D3(BJ) relaxations and vibrations, in the DFT code, 3 runs (3 to 13 atoms): 15 to 184 s each on 4 vCPUs (AMD EPYC).", "single points in four functionals, with PBE0's charges and bond orders, in the DFT code, 4 runs (3 to 13 atoms): 10 to 117 s each on 4 vCPUs (AMD EPYC).", "CCSD(T) in a triple-zeta basis, and MP2 in a quadruple-zeta one, in the DFT code, 2 runs (13 atoms): 75 to 78 s each on 16 vCPUs (AMD EPYC).", "CCSD(T) in a triple-zeta basis, and MP2 in a quadruple-zeta one, in the DFT code (3 atoms): 8 s on 4 vCPUs (AMD EPYC).", "CCSD(T) in a triple-zeta basis, and MP2 in a quadruple-zeta one, in the DFT code (10 atoms): 11 s on 8 vCPUs (AMD EPYC).", "search for the saddle point, with the learned potential OrbMol-v2 (13 atoms): 167 s on 4 vCPUs (AMD EPYC).", "PBE0-D3(BJ) saddle search and vibrations, in the DFT code (13 atoms): 256 s on 4 vCPUs (AMD EPYC)."]}